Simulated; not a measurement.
{"formula": "Ti4GaC2", "space_group": "Cmcm", "property": "electric field gradients and quadrupole couplings", "method": {"name": "r²SCAN", "program": "dft", "known_error": "In our tests on 74 crystals, 83 quadrupole couplings of various elements lay typically 10% from the measured ones, and within 25% four times in five, though small ones can be far off."}, "notes": ["The gradients are for atoms at rest. Vzz is the tensor's principal value of largest size. A coupling is the size of eQVzz/h, for the isotope's tabulated quadrupole moment Q (Stone, IAEA, INDC(NDS)-0833, 2021). A site's number counts its element's sites in the structure's order."], "caution": "Some of these results are doubtful; see the notes after them.", "structure": {"cell": {"a": 3.151, "b": 10.484, "c": 11.01}, "sites": [["Ti", "4a", 0, 0, 0], ["Ti", "4c", 0, 0.4163, 0.25], ["Ti", "8f", 0, 0.259, 0.6043], ["Ga", "4c", 0, 0.1106, 0.25], ["C", "8f", 0, 0.3652, 0.0593]], "relaxed_in": "r²SCAN", "starting_structure": "a calculated one from the Alexandria database"}, "values": {"sites": {"Ti1": {"Vzz_1e21_V_per_m2": 7.35, "asymmetry": 0.18, "isotope": "49Ti", "quadrupole_coupling_size_MHz": 43.9, "highest_NQR_line_MHz": 9.38}, "Ti2": {"Vzz_1e21_V_per_m2": 5.34, "asymmetry": 0.81, "isotope": "49Ti", "quadrupole_coupling_size_MHz": 31.9, "highest_NQR_line_MHz": 6.36}, "Ti3": {"Vzz_1e21_V_per_m2": 2.14, "asymmetry": 0.49, "isotope": "49Ti", "quadrupole_coupling_size_MHz": 12.8, "highest_NQR_line_MHz": 2.67}, "Ga": {"Vzz_1e21_V_per_m2": 4.22, "asymmetry": 0.22, "Vzz_axis": "along a", "isotope": "69Ga", "quadrupole_coupling_size_MHz": 17.4, "highest_NQR_line_MHz": 8.79}, "C": {"Vzz_1e21_V_per_m2": 0.35, "asymmetry": 0.56}}}, "ground_state": {"method": "r²SCAN", "program": "dft", "energy_above_hull_meV_per_atom": 36, "magnetic_order": "none"}, "notes_on_the_results": {"notes": ["By Löwdin's projections, Ga's p orbital along the axis of Vzz holds 0.82 electrons, and the two across it 0.97 each on average. These counts move charge from anions to cations, so they compare only between sites with like neighbours, and to about 0.03 electron. In our tests an imbalance of under 0.2 electron followed the gradient poorly.", "At Ti1, Ti2, Ti3 and C, a coarser mesh of k-points may change the gradient by up to a quarter, or by 0.04 × 10²¹ V/m² where it is small.", "Where the asymmetry is near 1, Vzz's sign and axis say little."]}, "run_times": {"this_property": ["r²SCAN single point with electric field gradients, 2 runs (14 atoms): 10 s (576 k-points) and 14 s (1,200 k-points) on 16 vCPUs (AMD EPYC).", "r²SCAN single point (14 atoms, 576 k-points): 11 s on 16 vCPUs (AMD EPYC).", "Together these used 9.3 vCPU-minutes."]}}